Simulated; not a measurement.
{"fragment": "NH2NH", "formula": "H3N2", "covered_by": "(Cp)*, 3 in the cell, or 1.9 a nm²", "abbreviations": {"Cp": "cyclopentadienyl, C5H5"}, "face": "Ir(111)", "about": "Part of a network of reactions for the thermal atomic layer deposition of Ir on itself. The slab was cut from the crystal at rev-vdW-DF2's lattice (a = 3.859 Å), and is 11.1 Å thick, with its lowest 67% of atoms held. In rev-vdW-DF2's tests of this slab with Cl, CO and an adatom, a finer k-mesh than the energies' moved an energy of adsorption by up to 0.02 eV (1.0%), a wider cell (where the site was the same) by 0.05 eV (2.3%), and more held layers by 0.06 eV (2.9%), where the percentages are of those energies' mean size.", "method": "Plane-wave PAW DFT in our DFT code. rev-vdW-DF2 made the structures and vibrations, from starts that learned potentials proposed, and r²SCAN+rVV10, optB88-vdW and RPBE are single points on those structures. optB88-vdW is close kin to rev-vdW-DF2, so their agreement shows little. RPBE has no dispersion, so it binds large fragments too weakly, to the slab and to each other. A star marks what is adsorbed. Energies are electronic, with no zero-point energy unless they say so. PET-MAD ran with D3 dispersion. The slab is Ir150, with its lowest 100 atoms held, in a cell of 1.61 nm² by 27.5 Å, with a dipole correction. Its k-mesh is 2×2 shifted for structures and 3×3 shifted for energies, which are extrapolated from a Gaussian smearing of 0.2 eV. Each energy had a search for lower electronic states. rev-vdW-DF2's also tested for a magnet, and the other methods have spin only where it found one. In a bond or a structure the slab's atoms are marked (s) and the layer's (l), and z is from the slab's highest atom under the layer alone. Atoms count as bonded within 1.22 times the sum of their covalent radii plus 0.1 Å, and hollows of different stacking aren't told apart. Wavenumbers are with the slab held still, so by the reduced mass the stretch of a bond to one of its atoms is too low, by up to about half where that atom is much the lighter. The layer is held still too, so the stretch of a heavy atom's bond to one of its light atoms can be several times too low. The layer's copies are spectators, and whatever the equation names is added to them. Every structure has that same count, which stay whole on the slab but are arranged anew, and its energy is taken against the layer alone, as its own search arranged it, which needn't be the lowest way. What is added can squeeze the spectators into the rest of a small cell, which can cost more than on a wide face at this coverage. Only a metal atom that is added, bare or in a complex, may bond to spectators, and not if one of its ligands is their like. Any other bond to one counts as another species, and so as another step. Whether such a layer would form, or last at a process's temperature, isn't tested here.", "the_layer_alone_in_rev-vdW-DF2": {"copies_by_their_bonds": {"C to 1 Ir (×5)": 3}}, "known_errors": ["Against 9 binding energies of H, O and small molecules on Ru, Rh and Ir, derived from measurements, the mean absolute error was 0.33 eV (29% of the mean size) in rev-vdW-DF2, 0.49 (43%) in r²SCAN+rVV10, 0.33 (29%) in optB88-vdW and 0.29 (25%) in RPBE. In rev-vdW-DF2, all of them were too strong. RPBE's error is mostly that of NH₃ and two alkanes, which it binds too weakly or not at all. In rev-vdW-DF2, 7 differences between them of over 0.2 eV (0.61 on average) were 25% off, and 100% had the right sign. So rev-vdW-DF2 missed our pass mark (0.2 eV and 25%, with differences under 50% off and 85% right in sign). Trends between faces are barely tested. No measured case had a halogen, a precursor or a large ligand, or was on Mo or a compound.", "That check is of clean faces. Among spectators only two values were checked, water's binding among O on Ru and CO's barrier to burning among O on Rh (with 0.44 of a layer, against the measured 0.5), and the mean absolute error was 0.18 eV (20% of the mean size) in rev-vdW-DF2, 0.33 (37%) in r²SCAN+rVV10, 0.18 (21%) in optB88-vdW and 0.27 (30%) in RPBE. These are too few for a pass.", "A lower arrangement may exist. A fragment that is no step's reactant has seldom had such a start.", "Of 161 random states and tops on covered faces, a search twice as long from another seed found one lower by over 0.1 eV for 29 (18%), by 1.12 eV at most, and only a higher one for 25. It found one for 1 of the 2 that had none.", "In 14 random cases with no spin in the narrower cells, VASP's r²SCAN+rVV10 gave the saddles' heights over their two ends within 0.008 eV of this program's on average (1.0% of their mean size), and 0.04 eV at worst."], "search": "The learned potential PET-MAD relaxed 73 starts, and then 32 changes to the lowest. Some were set aside, as it bonded to a spectator (3 starts). Another learned potential relaxed the lowest again. DFT relaxed 4 of the proposed structures.", "reaction": "2 NH3(g) → NH2NH* + 1.5 H2(g)", "its_energy_eV": {"covered": {"rev-vdW-DF2": 0.8, "r²SCAN+rVV10": 0.74, "optB88-vdW": 0.84, "RPBE": 1.97, "range": "1.23 eV, 113% of their mean size (0.10 eV without RPBE)", "signs": "agree"}, "clean": {"rev-vdW-DF2": 0.34, "r²SCAN+rVV10": 0.27, "optB88-vdW": 0.41, "RPBE": 1.41}}, "rise_from_the_clean_face_eV": {"rev-vdW-DF2": 0.45, "r²SCAN+rVV10": 0.47, "optB88-vdW": 0.44, "RPBE": 0.56, "range": "0.12 eV, 25% of their mean size (0.03 eV without RPBE)", "signs": "agree"}, "in_rev-vdW-DF2": {"bonded": "N to 2 Ir; N to 1 Ir", "bonded_on_the_clean_face": "N to 2 Ir; N to 1 Ir", "bonds_to_the_slab_Å": {"N1–Ir(s)": [2.11, 2.11], "N3–Ir(s)": [2.14]}, "own_bonds_Å": {"N1–H2": 1.03, "N1–N3": 1.45, "N3–H4": 1.03, "N3–H5": 1.03}, "bader_charge_e": -0.18, "bader_charges_e": {"N1": -0.65, "H2": 0.36, "N3": -0.66, "H4": 0.38, "H5": 0.38}, "work_function_eV": {"the_layer_alone": 4.04, "with_it": 3.59}, "wavenumbers_cm-1": "204 256 358 403 507 671 736 875 1027 1187 1266 1525 3246 3302 3351", "to_the_nearest_spectators_Å": ["H2–H(l) 3.21", "H2–H(l) 3.39", "H5–H(l) 3.49"], "structure_Å": "N1 0.00 0.00 1.47; H2 -0.54 -0.31 2.28; N3 1.22 0.70 1.84; H4 1.01 1.56 2.35; H5 1.86 0.08 2.35; Ir(s) 0.42 -1.33 -0.12; Ir(s) -0.92 1.03 -0.13; Ir(s) 1.88 1.09 -0.16; H(l) -3.74 -0.27 2.48; H(l) -2.51 -3.07 2.48; H(l) 3.40 -3.04 2.48"}, "notes": ["Some of the clean face's values are from a cell of another width."], "run_times": ["a search for a fragment's layers with the learned potential PET-MAD (230 atoms): 4,885 s on 16 vCPUs (AMD EPYC).", "anneals by molecular dynamics, and relaxations with a learned potential, and not DFT (180 atoms): 146 s on one shared H100.", "relaxations with a learned potential, and not DFT, 2 runs (180 to 185 atoms): 1 to 2 s each on one shared H100.", "rev-vdW-DF2 relaxation of a slab in our DFT code, 8 runs (180 to 185 atoms): 193 to 489 s each on 16 vCPUs (AMD EPYC, Intel Xeon).", "a run of our DFT code that needed more memory, 3 runs (180 to 185 atoms): 338 to 557 s each on 16 vCPUs (AMD EPYC, Intel Xeon).", "rev-vdW-DF2 single point on a slab in our DFT code, with a search for lower electronic states, 3 runs (180 to 185 atoms): 615 to 957 s each on 32 vCPUs (AMD EPYC, Intel Xeon).", "a search for a fragment's poses with the learned potential PET-MAD (155 atoms): 310 s on 16 vCPUs (Intel Xeon).", "a search for a fragment's poses among spectators with the learned potential PET-MAD (185 atoms): 537 s on 16 vCPUs (AMD EPYC).", "r²SCAN+rVV10 single point on a slab in our DFT code, with a search for lower electronic states, 2 runs (180 to 185 atoms): 864 to 1,218 s each on 16 vCPUs (Intel Xeon).", "optB88-vdW single point on a slab in our DFT code, with a search for lower electronic states, 2 runs (180 to 185 atoms): 444 to 921 s each on 16 vCPUs (Intel Xeon).", "RPBE single point on a slab in our DFT code, with a search for lower electronic states, 2 runs (180 to 185 atoms): 174 to 559 s each on 16 vCPUs (AMD EPYC, Intel Xeon).", "rev-vdW-DF2 single point on a slab in our DFT code, with a search for lower electronic states (180 atoms): 213 s on 16 vCPUs (Intel Xeon).", "rev-vdW-DF2 force constants of an adsorbate by finite differences in our DFT code (185 atoms): 1,525 s on 16 vCPUs (AMD EPYC)."]}